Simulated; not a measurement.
{"formula": "Hf2Cr4Si5", "space_group": "Ibam", "property": "relaxed structure and formation energy", "method": {"name": "r²SCAN", "program": "dft", "known_error": "On magnetic metals in our tests, it missed measured formation enthalpies by 0.08 eV per atom and volumes by 2% on average. Its competing phases and elements may have used any of our builds. Put on one zero, their energies agreed within 0.13 meV per atom in nine of ten, but about one magnetic run in fifty ended in another state."}, "notes": ["A learned potential took the relaxation's first steps, and DFT finished it. No distortion of lower symmetry was looked for, except any that an order of spins or orbitals brings, so the crystal may be unstable against one.", "The values with spin–orbit coupling rest on a further run, with no atom moved and the spins started along c. All the others leave it out.", "The hull is built from a list of measured and predicted phases of these elements, in the same method. Most of those were relaxed by a learned potential and then loosely by DFT, which in a few left the potential's cell as it was.", "In our tests the cohesive energies of 22 transition metals missed by 0.4 eV per atom on average, and a compound carries its elements' errors in proportion.", "The states at the Fermi level are averaged over about 0.1 eV.", "A label such as Cr1 counts that element's sites, in the structure's order.", "The formation energy is relative to hcp Hf, antiferromagnetic bcc Cr and diamond Si.", "Our list of phases has no other structure of this formula, so none was compared.", "The relaxed crystal is itself among the listed phases, one from the Materials Project.", "r²SCAN puts the magnetic metals Cr, Fe and Co too low in energy beside many of their compounds, so one that has been made can seem unstable, most of all where that element is among its competing phases. In our tests, the formation energies of CoSb, Co₂P, Zr₂Co, HfCo₂, FeGe, FeSi and Cr₃Si lay about 0.1 to 0.2 eV per atom above measured ones, but those of Pt's alloys with Cr or Fe (CrPt₃, FePt, FePt₃ and Fe₃Pt) lay about as far below.", "r²SCAN can give a metal moments that are too large, or that the real one lacks, and can choose the wrong order."], "caution": "Some of these results are doubtful; see the notes after them.", "values": {"formation_energy_eV_per_atom": -0.472, "energy_above_hull_meV_per_atom": 0, "cohesive_energy_eV_per_atom": 5.02, "band_gap_eV": 0.0, "states_at_fermi_level_per_eV_per_atom": 0.46, "unenhanced_sommerfeld_coefficient_mJ_per_K2_per_mol_of_atoms": 1.07, "density_g_per_cm3": 7.77, "volume_Å3_per_atom": 13.7, "magnetic_order": "antiferromagnetic", "kind_of_order_is_decided_in_this_method": true, "net_moment_μB_per_formula_unit": 0.0, "formation_energy_with_spin_orbit_eV_per_atom": -0.473, "band_gap_with_spin_orbit_eV": 0.0, "states_at_fermi_level_with_spin_orbit_per_eV_per_atom": 0.46, "dimensions_of_bonding": 3, "is_polar": false, "nearest_neighbours_Å": {"Si–Si": 2.34, "Cr–Si": 2.39, "Hf–Si": 2.63}, "neighbours": {"Hf": "7 Si at 2.63 to 2.79 Å, 7 Cr at 2.96 to 3.23 Å and 2 Hf at 3.09 Å", "Cr1": "6 Si (2 at 2.46, 2 at 2.53 and 2 at 2.57 Å), 4 Cr (2 at 2.47 and 2 at 3.06 Å) and 4 Hf (2 at 3.10 and 2 at 3.23 Å)", "Cr2": "7 Si (5 at 2.39 to 2.49 and 2 at 2.79 Å), 3 Hf (2 at 2.96 and 1 at 3.13 Å) and 4 Cr (2 at 3.06 and 2 at 3.15 Å)", "Si1": "2 Si at 2.47 Å, 4 Cr at 2.49 Å and 4 Hf at 2.75 Å", "Si2": "3 Si (1 at 2.34 and 2 at 2.72 Å), 6 Cr (4 at 2.39 to 2.46 and 2 at 2.79 Å) and 1 Hf at 2.63 Å", "Si3": "5 Cr (1 at 2.44, 2 at 2.53 and 2 at 2.57 Å), 4 Hf (1 at 2.69, 1 at 2.74 and 2 at 2.79 Å) and 2 Si at 2.84 Å"}, "lowest_mixture_of_other_formulas": [{"formula": "Cr5Si3", "space_group": "P6_3/mcm", "share_of_atoms": 0.519, "formation_energy_eV_per_atom": -0.216, "structure_is_by_analogy": true}, {"formula": "HfSi", "space_group": "Pnma", "share_of_atoms": 0.364, "formation_energy_eV_per_atom": -0.857, "structure_is_from": "the Materials Project"}, {"formula": "CrSi2", "space_group": "I4/mmm", "share_of_atoms": 0.117, "formation_energy_eV_per_atom": -0.267, "structure_is_from": "the Materials Project"}], "energy_above_that_mixture_meV_per_atom": -17}, "structure": {"cell": {"a": 7.608, "b": 16.054, "c": 4.935}, "sites": [["Hf", "8j", 0.1217, 0.1418, 0], ["Cr", "8g", 0, 0.3089, 0.25], ["Cr", "8j", 0.2467, 0.4388, 0], ["Si", "4a", 0, 0, 0.25], ["Si", "8j", 0.0748, 0.5636, 0], ["Si", "8j", 0.2064, 0.7883, 0]], "relaxed_in": "r²SCAN", "before_relaxation": {"source": "a calculated one from the Materials Project", "space_group": "Ibam", "cell": {"a": 7.514, "b": 15.95, "c": 4.887}, "sites": [["Hf", "8j", 0.1207, 0.1414, 0], ["Cr", "8g", 0, 0.3081, 0.25], ["Cr", "8j", 0.2484, 0.4375, 0], ["Si", "4a", 0, 0, 0.25], ["Si", "8j", 0.0737, 0.564, 0], ["Si", "8j", 0.2094, 0.7888, 0]]}}, "notes_on_the_results": {"notes": ["The Cr₅Si₃ in the mixture lies 29 meV per atom below a measured form, which is in space group I4/mcm (COD 1527284).", "The CrSi₂ in the mixture lies 21 meV per atom below a measured form, which is in space group P6_422 (COD 1532201).", "In its magnetic order, a distortion shifts atoms by up to 0.03 Å, which is averaged out in the structure that is given."]}, "run_times": {"relaxation_and_ground_state": ["The learned potential PET-OMat, first guess at the structure, which DFT may not use (22 atoms): 10 s on 4 vCPUs (AMD EPYC).", "r²SCAN single point, 3 runs (22 atoms): from 19 s (135 k-points, light settings) to 33 s (45 k-points, spin-polarised) on 4 vCPUs (AMD EPYC), summing to 82 s.", "r²SCAN single point, 46 runs (spin-polarised): from 12 s (22 atoms, 135 k-points, light settings) to 8.6 min (44 atoms, 64 k-points, light settings) on 16 vCPUs, summing to 48 min.", "r²SCAN relaxation, 6 runs (spin-polarised): from 26 s (22 atoms, 135 k-points, 5 steps) to 2.3 min (22 atoms, 135 k-points, 9 steps) on 16 vCPUs (AMD EPYC), summing to 7.2 min.", "r²SCAN single point, 9 runs (spin-polarised, light settings): from 1.8 min to 5.2 min (both of those: 44 atoms, 64 k-points) on 16 vCPUs, summing to 28 min.", "r²SCAN single point with band energies (22 atoms, 320 k-points, bands at 254 k-points, spin-polarised): 3.2 min on 16 vCPUs (AMD EPYC).", "r²SCAN single point with density of states (22 atoms, 75 k-points, 600-point k-mesh for the density of states, spin-polarised): 67 s on 16 vCPUs (AMD EPYC).", "r²SCAN+SOC single point with density of states (22 atoms, 75 k-points, 600-point k-mesh for the density of states): 4.6 min on 16 vCPUs (AMD EPYC).", "Together these used 25 vCPU-hours."]}}